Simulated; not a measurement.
{"formula": "KTl2PdF6", "space_group": "P2_1/c", "property": "orbital make-up of the electronic states", "method": {"name": "r²SCAN, with Löwdin's projections of the states", "program": "our DFT code", "known_error": "In our tests on 61 crystals, our DFT code and VASP agreed within 0.05 eV on a centre and 1 point on a share nine times in ten, but another choice of orbitals often changes a share by 10 to 60% of itself, and typically moves a centre by 0.1 eV, or by 0.3 for an early metal's d and 0.7 for a metal's p."}, "notes": ["Our DFT code projects the states on free atoms' orbitals, made orthogonal by Löwdin's method, and our own script averages over energy, so counts and shares are approximate.", "A shell's centre is the mean energy of the middle 80% of its filled states, over all its element's atoms, and its marks are the means around their 10% and 90% points. Its count includes its share of the bonds, so a formally empty shell has one too.", "What a shell has below the lowest energy that is counted, as in the 2s bands of N, O and F, is left out, so its count can be short.", "Energies are from the valence-band top, and states are counted down to −12 eV, or −17 for K 3p and Tl 6s. A shell may have gaps between its marks, so its centre is a mean and needn't be a level. Weight in a distant band can pull a mark far out, and the centre too.", "The shares of the highest filled and the lowest empty state are means over any states that are degenerate with them. Those within 0.3 eV can differ, since a flatter band nearby can outweigh that state.", "The rest of the states lies in shells that aren't named, such as most elements' outer s, or in no orbital, as between the atoms. Most metals' empty p shells aren't projected on, so their neighbours' counts and shares take in part of that weight.", "These states are calculated without spin–orbit coupling, which would split Tl 6p.", "The remaining notes are on the crystal's structure and ground state.", "r²SCAN can choose the wrong magnetic order, or give one to a crystal that really has none."], "caution": "The crystal's structure or ground state is in some doubt; see the notes after the results.", "values": {"filled_shells": {"K 3p": {"electrons_per_atom": 6.0, "centre_eV": -11.67, "lower_mark_eV": -11.7, "upper_mark_eV": -11.6}, "Tl 6s": {"electrons_per_atom": 1.9, "centre_eV": -2.9, "lower_mark_eV": -5.4, "upper_mark_eV": -0.9}, "Tl 6p": {"electrons_per_atom": 0.4, "centre_eV": -3.4, "lower_mark_eV": -5.7, "upper_mark_eV": -1.2}, "Pd 4d": {"electrons_per_atom": 7.9, "centre_eV": -3.02, "lower_mark_eV": -6.0, "upper_mark_eV": -0.7}, "F 2p": {"electrons_per_atom": 5.6, "centre_eV": -3.62, "lower_mark_eV": -5.5, "upper_mark_eV": -1.8}}, "shares_within_0.3_eV_of_the_valence_band_top_percent": {"Pd 4d": 49, "F 2p": 45, "Tl 6p": 1, "Tl 6s": 1, "the rest": 4}, "shares_within_0.3_eV_of_the_conduction_band_bottom_percent": {"Pd 4d": 54, "F 2p": 40, "Tl 6p": 1, "the rest": 5}, "shares_of_the_highest_filled_state_percent": {"Pd 4d": 48, "F 2p": 47, "Tl 6s": 1, "the rest": 4}, "shares_of_the_lowest_empty_state_percent": {"Pd 4d": 54, "F 2p": 36, "Tl 6p": 3, "the rest": 7}}, "structure": {"cell": {"a": 6.521, "b": 5.927, "c": 10.979, "beta": 121.82}, "sites": [["K", "2a", 0, 0, 0], ["Tl", "4e", 0.2803, 0.006, 0.7565], ["Pd", "2d", 0.5, 0, 0.5], ["F", "4e", 0.218, 0.1647, 0.4705], ["F", "4e", 0.3476, 0.7126, 0.5003], ["F", "4e", 0.3443, -0.0307, 0.2679]], "relaxed_in": "r²SCAN", "starting_structure": "a calculated one from the Alexandria database"}, "ground_state": {"method": "r²SCAN", "program": "our DFT code", "energy_above_hull_meV_per_atom": 53, "magnetic_order": "antiferromagnetic", "kind_of_order_is_decided_in_this_method": false}, "notes_on_the_results": {"notes": ["The highest energy at which K 3p holds most of the states is −11.60 eV, and the next band begins 1.80 eV above that.", "The remaining notes are on the crystal's structure and ground state.", "The crystal's relaxation moved far from the starting structure.", "The magnetic order is undecided, since the lowest states are too close to rank with confidence.", "Without a U, the gap in r²SCAN of a compound with moments on an open d shell can be several times too narrow."]}, "run_times": {"this_property": ["Our DFT code, r²SCAN single point with density of states (20 atoms, 60 k-points, 540-point k-mesh for the density of states, spin-polarised): 77 s on 16 vCPUs (AMD EPYC)."]}}